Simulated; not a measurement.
{"formula": "BiAs3S6", "space_group": "P2_1/m", "property": "large polarons", "method": {"name": "r²SCAN+rVV10, by Fröhlich's model and Feynman's solution of it, from the band masses, the Born charges and the vibrations at Γ, with the response to a field in r²SCAN", "program": "dft", "known_error": "In our tests on six simple semiconductors and halides, the electrons' coupling lay within 20% of the value that follows from measurements in five (listed by Devreese, arXiv:cond-mat/0004497) and was half of it in CuCl (whose measured phonon we took from memory), and holes, edges of d or f bands and compounds of Pb, Bi or Po weren't tested."}, "notes": ["Spin–orbit coupling is left out. Where an edge is made of the levels of Bi or As, other than s levels, it can change that carrier's mass severalfold, and the other values change with the mass.", "Masses are in electron masses, at the polar phonons' energy from each band edge, and α is the Fröhlich coupling. The model leaves out short-range forces, which can trap a carrier whatever its α.", "Here k is in the reciprocal vectors of the cell that is given."], "caution": "Some of these results are doubtful; see the notes after them.", "structure": {"cell": {"a": 11.305, "b": 3.684, "c": 11.521, "beta": 108.84}, "sites": [["Bi", "2e", 0.1751, 0.25, 0.0098], ["As", "2e", 0.3634, 0.25, 0.4468], ["As", "2e", 0.6052, 0.25, 0.1347], ["As", "2e", 0.9177, 0.25, 0.6611], ["S", "2e", 0.1402, 0.25, 0.4805], ["S", "2e", 0.2471, 0.25, 0.8016], ["S", "2e", 0.5612, 0.25, 0.4012], ["S", "2e", 0.603, 0.25, 0.9392], ["S", "2e", 0.7458, 0.25, 0.7227], ["S", "2e", 0.9775, 0.25, 0.1246]], "relaxed_in": "r²SCAN+rVV10", "starting_structure": "a calculated one from the Alexandria database"}, "values": {"electron_frohlich_coupling": null, "electron_polaron_binding_meV": null, "electron_polaron_mass_m_e": null, "hole_frohlich_coupling": null, "hole_polaron_binding_meV": null, "hole_polaron_mass_m_e": null, "mean_longitudinal_polar_phonon_meV": null}, "ground_state": {"method": "r²SCAN+rVV10", "program": "dft", "energy_above_hull_meV_per_atom": 59, "magnetic_order": "none"}, "notes_on_the_results": {"notes": ["A vibration at Γ is imaginary, at 46i cm⁻¹, so the crystal would distort. That vibration's kinetic energy is 62% As and 37% S.", "ε∞ is 12.08. What follows is for the undistorted crystal, and leaves out any vibration that stays imaginary with the long wave's own field. By the others, 1/ε∞ − 1/ε₀, as a mean over directions, is 0.0713. The longitudinal polar modes that screen most lie between 9 and 37 meV. One mean stands for them only roughly. Of all this, only ε∞ counts as a value.", "Electrons, at the zone-boundary point k = (0, 0, 0.5): the conductivity mass is 0.46, and α uses ⟨√m⟩² = 0.66. Summed over the polar modes, α is 1.53, and with a mean phonon of 23 meV the length √(ħ/2mω) is 16.0 Å. The polaron is bound by 35.1 meV, and its mass is 0.70. With the band's anisotropy, the coupling is taken to add to the polaron's mass as α = 2.19 would in a round band. By direction and band, the masses run from about 0.18 to 3.4 or more, so one mass stands for them only roughly. None of these numbers for the electrons counts as a value, since the crystal would distort.", "Holes, at a point near k = (0.56, 0.14, −0.43): the conductivity mass is 0.85, and α uses ⟨√m⟩² = 0.99. Summed over the polar modes, α is 1.76, and with a mean phonon of 24 meV the length √(ħ/2mω) is 12.7 Å. The polaron is bound by 43.1 meV, and its mass is 1.3. With the band's anisotropy, the coupling is taken to add to the polaron's mass as α = 2.14 would in a round band. By direction and band, the masses run from about 0.52 to 4.0 or more, so one mass stands for them only roughly. None of these numbers for the holes counts as a value, since the crystal would distort.", "With so narrow a calculated gap, ε∞ and a light band's mass can be far off, and the polarons' values with them.", "The remaining notes are on the crystal's structure and ground state.", "Spin–orbit coupling narrows the gap in r²SCAN+rVV10 little, if at all. In our tests on such compounds of Pb, Bi or Po, that gap was typically 20 to 30% narrower than HSE06's, which may itself be too wide."]}, "run_times": {"this_property": ["r²SCAN+rVV10 finite-difference Γ-point phonons with their ground state (20 atoms, 56 k-points): 5.8 min on 16 vCPUs (AMD EPYC).", "r²SCAN DFPT permittivity and Born charges with their ground state (20 atoms, 56 k-points, further k-points of its own for the field's response): 1.9 min on 16 vCPUs (AMD EPYC).", "r²SCAN+rVV10 single point with band energies, 2 runs (20 atoms, 24 k-points): 19 s (bands at 105 k-points) and 35 s (bands at 393 k-points) on 16 vCPUs (AMD EPYC).", "r²SCAN+rVV10 single point with band energies (20 atoms, 24 k-points, bands at 1 k-point): 14 s on 4 vCPUs (AMD EPYC).", "Together these used 2.3 vCPU-hours."]}}